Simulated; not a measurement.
{"formula": "Ac3CuMn2O9", "space_group": "P-3m1", "property": "plasma frequency and Fermi velocity", "method": {"name": "r²SCAN+U (U = 3 eV on Cu and 1.7 eV on Mn)", "program": "The DFT code and BoltzTraP2 26.3.1", "known_error": "In our tests on 28 metals, its plasma frequencies missed the measured ones by 13% in the median and were mostly too high, most of all in the magnets Fe and FeSn, at 1.7 and 2.6 times the measured."}, "notes": ["BoltzTraP2 interpolated the bands from 394 irreducible k-points. The sums over the Fermi surface are at 300 K, without spin–orbit coupling. The plasma frequency is Drude's, unscreened. All electrons are taken to have one mean free path λ, which isn't calculated. Correlations that make electrons heavier are left out.", "These figures depend on the U, and this method can leave a real Mott insulator metallic.", "These are the figures of the magnetic order that is given, and can change much with that order.", "The remaining notes are on the crystal's structure and ground state.", "r²SCAN+U can choose the wrong magnetic order, or give one to a crystal that really has none."], "caution": "The crystal's structure or ground state is in some doubt; see the notes after the results.", "structure": {"cell": {"a": 5.573, "c": 6.837}, "sites": [["Cu", "1a", 0, 0, 0], ["Mn", "2d", "1/3", "2/3", 0.3329], ["Ac", "1b", 0, 0, 0.5], ["Ac", "2d", "1/3", "2/3", 0.8388], ["O", "3f", 0.5, 0, 0.5], ["O", "6i", 0.1725, 0.8275, 0.1748]], "relaxed_in": "r²SCAN+U (U = 3 eV on Cu and 1.7 eV on Mn)", "starting_structure": "a calculated one from the Alexandria database"}, "values": {"plasma_frequency_eV": 1.8, "rms_fermi_velocity_1e5_m_per_s": 5.02, "resistivity_times_mean_free_path_1e-16_ohm_m2": 81.2, "lowest_plasma_frequency_eV": 1.63, "highest_plasma_frequency_eV": 1.88, "resistivity_times_mean_free_path_along_best_axis_1e-16_ohm_m2": 74.4, "resistivity_times_mean_free_path_along_worst_axis_1e-16_ohm_m2": 99.3, "spin_polarisation_of_current_percent": 100}, "ground_state": {"method": "r²SCAN+U", "program": "dft", "energy_above_hull_meV_per_atom": 3, "magnetic_order": "ferrimagnetic"}, "notes_on_the_results": {"notes": ["The plasma frequency is 1.88 eV in the ab plane and 1.63 along c, with a root mean square of 1.80.", "The resistivity times λ is 74.4 × 10⁻¹⁶ Ω m² in the ab plane and 99.3 along c, with a harmonic mean of 81.2.", "The mean plasma frequency is 1.80 eV for the majority spin and 0.00 eV for the minority spin, which add in squares. In these sums the two spins have 0.06 and 0.00 states per eV and atom. With one relaxation time, the current's spin polarisation is 100%, in favour of the majority spin.", "The remaining notes are on the crystal's structure and ground state.", "The gap depends on the magnetic order: on the k-points of the final runs in r²SCAN+U, an order with opposed spins at +14.9 meV per Mn has a gap of about 0.4 eV, where the given order has none.", "The crystal comes out as a metal with its U, which suits insulators: a U favours moments, and an order of charges or orbitals that would open a gap can be missed."]}, "run_times": {"this_property": ["r²SCAN+U single point with band energies, 5 runs (15 atoms, 1,152 k-points, spin-polarised): from 86 s (bands at 60 k-points) to 3.3 min (bands at 394 k-points) on 16 vCPUs (Intel Xeon), summing to 11 min.", "BoltzTraP2, band interpolation and Boltzmann transport, 3 runs (15 atoms): from 3 s (3 bands, 60 irreducible k-points) to 4 s (4 bands, 394 irreducible k-points) on 4 vCPUs (AMD EPYC), summing to 11 s.", "Together these used 2.9 vCPU-hours."]}}